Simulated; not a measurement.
{"formula": "LaCuMgSe3", "space_group": "P2_1/m", "property": "band gap", "method": {"name": "HSE06, without phonons or spin–orbit coupling, but for the values that name the coupling", "program": "dft", "known_error": "In our tests on 80 compounds of Cu or Ag, HSE06 missed the measured gap by 0.35 eV on average, and was usually too narrow."}, "notes": ["Coordinates of k are in the reciprocal axes of the conventional cell."], "values": {"band_gap_eV": 1.53, "gap_type": "indirect", "valence_top_at": "Γ", "conduction_bottom_at": "zone-boundary point k = (0, 0, 0.5)", "least_direct_gap_eV": 1.58, "least_direct_gap_at": "zone-boundary point k = (0, 0, 0.5)", "band_gap_with_spin_orbit_eV": 1.52}, "structure": {"cell": {"a": 8.068, "b": 4.011, "c": 8.76, "beta": 103.18}, "sites": [["La", "2e", 0.1872, 0.25, 0.2431], ["Cu", "2e", 0.0754, 0.25, 0.577], ["Mg", "2e", 0.6607, 0.25, 0.1537], ["Se", "2e", 0.1022, 0.25, 0.8629], ["Se", "2e", 0.5688, 0.25, 0.8414], ["Se", "2e", 0.7611, 0.25, 0.478]], "relaxed_in": "r²SCAN", "starting_structure": "a calculated one from the Alexandria database"}, "ground_state": {"method": "r²SCAN", "program": "dft", "energy_above_hull_meV_per_atom": 12, "band_gap_eV": 1.0, "magnetic_order": "none"}, "notes_on_the_results": {"notes": ["The gap with spin–orbit coupling is HSE06's, less the 0.01 eV that the coupling takes from the gap in r²SCAN on this structure."]}, "run_times": {"this_property": ["HSE06 single point with band energies (12 atoms, 70 k-points, bands at 2 k-points): 53 s on 16 vCPUs (AMD EPYC).", "r²SCAN+SOC single point with band energies (12 atoms, 36 k-points, with a search for the band edges over many further k-points): 17 s on 16 vCPUs (AMD EPYC).", "Together these used 19 vCPU-minutes.", "Of these, the runs added for a study of the band edges with spin–orbit coupling (methods run: r²SCAN+SOC) used 4.5 vCPU-minutes.", "A calculation may also rest on runs that weren't added for it."]}}